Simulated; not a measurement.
{"formula": "TlCuThSe3", "space_group": "Cmcm", "property": "point defect", "of": {"defect": "N on Se's site", "site": ["Se", "8f", 0, 0.367, 0.5664]}, "method": {"name": "HSE06 supercell at one k-point, with the atoms held where r²SCAN+rVV10 left them after a search in PBEsol, and corrected for its size", "program": "VASP 6.6.1, with our DFT code for the band gap and the permittivities, and pydefect 0.10.1 for the correction", "known_error": "Only two deep acceptors' levels were checked, which were 0.06 and 0.13 eV deeper than measured; it binds localised holes less deeply than our study in r²SCAN, by up to 2 eV in the widest gaps."}, "notes": ["Charges from +1 to −1 were calculated, in a supercell of 48 atoms whose images lie 9.5 Å apart. There, at one mean-value k-point, away from Γ, VASP relaxed eleven defect structures with PBEsol, and then, with r²SCAN+rVV10, the best at each charge that the defect held. A relaxation stops, often at its first step in the second functional, once it is predicted to gain under 4 meV more in the first or 8 meV in the second, and that gain is counted. One that runs out of steps may have up to 50 meV left. The size correction (after Kumagai and Oba) uses a static permittivity of 15 to 21 by axis. Of two sites it is on the one that is lowest at a charge of −1, by 0.47 eV in PBEsol. Its other charges were started only there, and on another site its levels may differ.", "Only the nearest neighbours are listed, so longer bonds may be left out.", "The remaining notes are on the crystal's structure and ground state.", "r²SCAN+rVV10 puts Cu's and Ag's filled d levels too high, so such a compound's gap is typically 0.6 to 1.1 eV too narrow, and can close."], "caution": "Some of these results are doubtful; see the notes after them.", "structure": {"cell": {"a": 4.173, "b": 14.232, "c": 10.887}, "sites": [["Tl", "4c", 0, 0.2518, 0.25], ["Cu", "4c", 0, 0.5343, 0.25], ["Th", "4a", 0, 0, 0], ["Se", "4c", 0, 0.9328, 0.25], ["Se", "8f", 0, 0.367, 0.5664]], "relaxed_in": "r²SCAN+rVV10", "starting_structure": "a measured one from the Crystallography Open Database"}, "values": {"host_band_gap_eV": 2.26, "stable_charges": [0, -1], "further_charges_may_be_stable": true, "transition_levels": [{"charges": "0/-1", "above_valence_band_eV": null, "below_conduction_band_eV": null}]}, "ground_state": {"method": "r²SCAN+rVV10", "program": "our DFT code", "energy_above_hull_meV_per_atom": 0, "magnetic_order": "none"}, "notes_on_the_results": {"notes": ["VASP then ran HSE06 on three of the defect's structures and on the perfect cell, with the atoms held. Those are the states that were stable in r²SCAN or might become so, and the hybrid hasn't tested any other charge. The valence-band top is the perfect cell's highest level, moved by r²SCAN's step from its k-point to the true top, and the gap of 2.3 eV is HSE06's by our DFT code. These values leave out spin–orbit coupling, which narrows the ground state's gap by 0.02 eV.", "As the Fermi level rises through the gap, the defect's charge goes from 0 to −1. (0/−1) isn't settled: at a charge of 0, the study in r²SCAN, with self-interaction taken out, traps its hole, and the hybrid binds it less than that study does, and by under 0.6 eV if at all, on a structure from that study. It isn't known whether the defect can turn positive.", "Counting from the valence-band top, the study from r²SCAN+rVV10's energies, in the same gap, has (0/−1) at 0.42 eV. That study's energy at a charge of 0 isn't plain r²SCAN's, whose self-interaction tends to spread a carrier. The trapped hole's energy is taken from its orbital, as calculated in the same structure without that carrier.", "At a charge of −1, it has 1 Cu at 2.00 Å and 2 Th at 2.17 Å, where Se had 1 Cu at 2.44 Å and 2 Th at 2.91 Å, and lies 0.9 Å off the site.", "With self-interaction taken out, the study in r²SCAN traps a hole 0.42 eV from the valence-band top, at a charge of 0. Methods can differ by half an eV or more on such a carrier, even on one structure.", "Much of the conduction-band bottom lies on Th, whose 5f levels r²SCAN+rVV10 misplaces, so the defect's levels are less sure than usual.", "These further numbers aren't settled. A state at a charge of 0 isn't counted, since a carrier is bound less than in r²SCAN with its self-interaction taken out. If it is counted, then by HSE06's own states, at 0 and −1, (0/−1) lies 0.29 eV above the valence-band top.", "No starting structure put a second hole into the first one's distortion, so a state with two may lie lower than any here, which would deepen its level or add one."]}, "run_times": {"this_property": ["Our DFT code, r²SCAN single point, 2 runs (12 atoms): 15 s (48 k-points) and 26 s (144 k-points) on 4 vCPUs (AMD EPYC).", "Our DFT code, r²SCAN single point with band energies (12 atoms, 48 k-points, bands at 52 k-points): 11 s on 16 vCPUs (AMD EPYC).", "Our DFT code, r²SCAN single point with band energies (12 atoms, 48 k-points, bands at 16 k-points): 23 s on 4 vCPUs (AMD EPYC).", "Our DFT code, HSE06 single point with band energies (12 atoms, 48 k-points, bands at 2 k-points): 3.6 min on 16 vCPUs (Intel Xeon).", "Our DFT code, r²SCAN single point with band energies (12 atoms, 81 k-points, bands at 4 k-points): 17 s on 4 vCPUs (Intel Xeon).", "Our DFT code, r²SCAN DFPT Γ-point phonons, permittivity and Born charges with their ground state (12 atoms, 81 k-points, further k-points of its own for the field's response): 50 s on 16 vCPUs (AMD EPYC).", "pydefect, finite-size charge corrections, 14 runs: 1 to 3 s each on 4 vCPUs, summing to 27 s.", "Its runs, timed or not, include those on the perfect crystal, and the semilocal search for the defect's structures."]}}